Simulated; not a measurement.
{"formula": "Mn3CrS8", "space_group": "R-3m", "property": "magnetic ground state among collinear orders", "method": {"name": "r²SCAN+rVV10", "program": "dft", "known_error": "On metals of V to Ni other than oxides and halides in our tests, it told rightly whether a magnet has a net moment or is an antiferromagnet in 82 of 96, made strong magnets' net moments 14% too large on average, and gave moments to 13 of 22 that have no magnetic order. Its competing phases and elements may have used any of our builds. Put on one zero, their energies agreed within 0.13 meV per atom in nine of ten, but about one magnetic run in fifty ended in another state."}, "notes": ["The moments are spins alone, and a site's is that within a sphere whose radius is about 0.4 of its atom's shortest bond.", "A label such as S1 counts that element's sites, in the structure's order.", "Plain r²SCAN's moments in the antiferromagnetic metals that we tested were about right where the measured ones are large, but 1 to 2 μB too high where those are about 2 μB or less. Plain r²SCAN also gives moments, small or large, to many metals that have no magnetic order.", "Without a U, r²SCAN+rVV10 can turn an insulating sulfide or selenide with moments into a metal, as r²SCAN did GaV₄S₈ in our tests, though most such metals had no gap in HSE06 either."], "caution": "Some of these results are doubtful; see the notes after them.", "structure": {"cell": {"a": 6.585, "c": 17.517}, "sites": [["Mn", "9d", 0.5, 0, 0.5], ["Cr", "3b", 0, 0, 0.5], ["S", "6c", 0, 0, 0.2435], ["S", "18h", 0.1645, 0.8355, 0.0891]], "relaxed_in": "r²SCAN+rVV10", "starting_structure": "a calculated one from the Alexandria database"}, "values": {"magnetic_order": "antiferromagnetic", "kind_of_order_is_decided_in_this_method": false, "net_moment_μB_per_formula_unit": 0.0, "site_moments_μB": {"Mn": [2.9, -2.9, 2.86, -2.86], "Cr": [2.46, -2.46], "S1": [0.11, -0.11, 0.03, -0.03], "S2": [0.09, -0.09, 0.03, -0.03]}, "list_of_orders": [{"order": "parallel spins", "energy_meV_per_magnetic_atom": 0}, {"order": "spins opposed in none of the Mn–Mn pairs at 3.35 Å, none of the Cr–Mn pairs at 3.35 Å and all of the Mn–Mn pairs at 5.99 Å", "energy_meV_per_magnetic_atom": 3.7}, {"order": "spins opposed in 1/3 of the Mn–Mn pairs at 3.35 Å, 1/3 of the Cr–Mn pairs at 3.35 Å and 1/3 of the Mn–Mn pairs at 5.99 Å", "energy_meV_per_magnetic_atom": 17.9}, {"order": "the ground state's order (spins opposed in 1/3 of the Mn–Mn pairs at 3.35 Å, 1/3 of the Cr–Mn pairs at 3.35 Å and 1/6 of the Mn–Mn pairs at 5.99 Å)", "energy_meV_per_magnetic_atom": 18.8}, {"order": "Cr opposed to Mn (spins opposed in none of the Mn–Mn pairs at 3.35 Å, all of the Cr–Mn pairs at 3.35 Å and none of the Mn–Mn pairs at 5.99 Å)", "energy_meV_per_magnetic_atom": 49}]}, "ground_state": {"method": "r²SCAN+rVV10", "program": "dft", "energy_above_hull_meV_per_atom": 36}, "notes_on_the_results": {"notes": ["By their coarse meshes of k-points, the list's energies can be several meV off.", "The magnetic order is undecided, since the lowest states are too close to rank with confidence. One of them has a net moment of 11.1 μB per formula unit, and the values are for another. Spins are opposed in 1/3 of the Cr–Mn pairs at 3.29 Å and in 1/3 of the Mn–Mn pairs at 3.29 Å.", "This is the lowest state found from 16 collinear starts. The list's distances and energies, per Mn or Cr atom, are from rougher runs with fewer k-points, on the structure relaxed from parallel spins. With the two compared states relaxed and with the full k-points, this state lies 1.6 meV per Mn or Cr atom below parallel spins. The list leaves out further states, from +30 up.", "In its magnetic order, a distortion strains the crystal by up to 1.0% and shifts atoms by up to 0.06 Å, which is averaged out in the structure that is given. Before that averaging, Cr has 6 S at 2.34 to 2.38 Å.", "The ground state's Fermi level lies about 0.5 eV below a gap of about 0.4 eV, with 4 holes between them for every 48 atoms."]}}